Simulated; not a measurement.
{"series": "XPS lines: one dangling bond's passivants (at H141, a dangling bond on O, backed by one Si) in a stack of SiO₂ on Si(001), by the passivant", "what_changes": "the passivant. The atom with the hole differs too, as each member says", "about": "These values are gathered from the members' own records, and the series may have further members that aren't given here. A pair of members is compared in the methods that have both. The methods disagree on it if two put it in opposite orders, each by more than any stated margin, and it's otherwise too close to tell if one is within that margin. Signs are counted likewise. A percentage is null where the mean size is within the margin. Agreement between methods doesn't show that they're right.", "quantities": [{"quantity": "the change that the defect makes in an atom's O 1s binding energy, in eV, with the defect in charge 0", "methods_and_checks": ["XPS binding energies by ΔSCF in VASP 6.6.1, with plane waves to 420 eV and PAW potentials, in the screened hybrid HSE06, the meta-GGA r²SCAN and the GGA PBEsol, each self-consistent. A binding energy is the total energy with one core electron taken from one atom, less the ground state's, with the atoms held. The valence electrons relax about the hole. The hole is spherical and has no spin, and the other core electrons are frozen, so there are no multiplets, spin–orbit splittings, satellites or widths. The structures were relaxed beforehand in our DFT code's HSE06. The runs have the one k-point (¼, ¼, ¼). The electron leaves the cell, and the hole's periodic images are removed by this study's own solution of Komsa and Pasquarello's model, with the layers' calculated optical permittivities. That leaves a lone hole at its nearest interface, with the thick layer on each side going on for ever, and with any layer of under 8.5 Å between them as it is. No layer has free carriers. The defect has the lowest form that a search found near its site, from starts that were built by rule or proposed by learned potentials. It's named as it was built, and its bonds show what it became. Only a few of the added and near atoms have a hole. Most near ones were picked for a bond to an added atom or for the largest change of their potential in our DFT code, so they aren't typical. Each charge has the spin that a search for lower electronic states found in our DFT code, and keeps it with the hole. Of the charges that stayed at the defect, those given are up to three that HSE06 has lowest as the Fermi level crosses the gap of Si, with the one at its top, and the neutral one of a bare O vacancy. None under −4 was tried, and those over +4 only for some impurities and added protons. The defect's own images are removed by that model too, with static permittivities, and its cell is lined up with the clean stack at the far atoms. Each binding energy is calculated as a difference from the same line in a gas, and put on an absolute scale by the measured O 1s at 539.9 eV in H₂O (as given in Huang, J. Chem. Theory Comput., 20, 7990, 2024). A shift uses no measured value. The valence edge of Si is its bulk's, at the layer's middle in the clean stack, in each functional's own bands, and a crystal's includes spin–orbit coupling. Its distance from this cell's last filled level is our DFT code's, with r²SCAN's for PBEsol. A measurement from the Fermi level is higher by that level's height over the edge. Against measurements, this study's HSE06 values (r²SCAN's at metals) were off on average by 0.32 eV (28.4%) in 55 shifts of atoms at interfaces or defects (with the right sign in 50 of the 51 of 0.3 eV or more), 0.33 eV (12.1%) in 16 shifts between layers (with the right sign in 16 of the 16 of 0.3 eV or more) and 0.42 eV (42% of a typical shift of 1 eV) in 38 lines counted from another element's or from a metal's Fermi level. Our marks are 25% with nine right signs in ten for each of the first two groups, and 0.5 eV for the third. By those, the first misses. Without GeO₂'s values, whose miss led us to change Ge's PAW file, the first group was 0.29 eV (26.6%) off, and the first misses. 49 more measured values have no calculated one. A measured peak's assignment to a bonding is itself often inferred, and some were measured on another shell, as Ga's and Ge's 3d. Of the shifts in the first two groups, O's 12 were 0.50 eV (32.1%) off. As a test of the frozen core, HSE06's shifts between gas molecules were set against all-electron ΔSCF in PySCF: O 1s was, on average over 15 shifts, 0.02 eV (1%) off. Each value is one atom's, in one small model, and atoms of one bonding differ by a few tenths of an eV in a glass. The core is frozen but for the hole."], "members": [{"member": "a dangling bond on O, backed by one Si, with CH₃ (built at H141), 4.8 Å into the amorphous SiO₂ from interface 1: O140, bonded to the added C, with bonds to one C and one Si", "HSE06": -0.19, "r²SCAN": -0.17, "PBEsol": -0.08}, {"member": "a dangling bond on O, backed by one Si, with CH₃ (built at H141), 4.8 Å into the amorphous SiO₂ from interface 1: O251, 4.1 Å from the defect's centre, with bonds to two Si", "HSE06": -0.33, "r²SCAN": -0.33, "PBEsol": -0.32}, {"member": "a dangling bond on O, backed by one Si, with Cl in place of the O (built at H141 and O140), 4.0 Å into the amorphous SiO₂ from interface 1: O251, 3.2 Å from the defect's centre, with bonds to two Si", "HSE06": -0.29, "r²SCAN": -0.29, "PBEsol": -0.29}, {"member": "a dangling bond on O, backed by one Si, with F in place of the O (built at H141 and O140), 3.9 Å into the amorphous SiO₂ from interface 1: O251, 2.9 Å from the defect's centre, with bonds to two Si", "HSE06": -0.27, "r²SCAN": -0.27, "PBEsol": -0.27}, {"member": "a dangling bond on O, backed by one Si, with OH (built at H141), 3.0 Å into the amorphous SiO₂ from interface 1: O251, 2.8 Å from the defect's centre, with bonds to two Si", "HSE06": -0.22, "r²SCAN": -0.21, "PBEsol": -0.22}], "agreement": {"margin": 0.1, "all methods": {"on_each_member's_sign": {"agree": 4, "disagree": 0, "too_close_to_tell": 1}, "on_each_pair's_order": {"agree": 1, "disagree": 0, "too_close_to_tell": 9}}, "r²SCAN against HSE06": {"on_each_member's_sign": {"agree": 5, "disagree": 0}, "on_each_pair's_order": {"agree": 2, "disagree": 0, "too_close_to_tell": 8}, "mean_difference": 0.006, "mean_absolute_difference_as_percent_of_the_mean_size": 2.3, "mean_absolute_difference_in_changes_between_members_as_percent_of_their_mean_size": null}, "PBEsol against HSE06": {"on_each_member's_sign": {"agree": 4, "disagree": 0, "too_close_to_tell": 1}, "on_each_pair's_order": {"agree": 1, "disagree": 0, "too_close_to_tell": 9}, "mean_difference": 0.024, "mean_absolute_difference_as_percent_of_the_mean_size": 9.2, "mean_absolute_difference_in_changes_between_members_as_percent_of_their_mean_size": null}}}, {"quantity": "the change that the defect makes in an atom's Si 2p binding energy, in eV, with the defect in charge 0", "methods_and_checks": ["XPS binding energies by ΔSCF in VASP 6.6.1, with plane waves to 420 eV and PAW potentials, in the screened hybrid HSE06, the meta-GGA r²SCAN and the GGA PBEsol, each self-consistent. A binding energy is the total energy with one core electron taken from one atom, less the ground state's, with the atoms held. The valence electrons relax about the hole. The hole is spherical and has no spin, and the other core electrons are frozen, so there are no multiplets, spin–orbit splittings, satellites or widths. The structures were relaxed beforehand in our DFT code's HSE06. The runs have the one k-point (¼, ¼, ¼). The electron leaves the cell, and the hole's periodic images are removed by this study's own solution of Komsa and Pasquarello's model, with the layers' calculated optical permittivities. That leaves a lone hole at its nearest interface, with the thick layer on each side going on for ever, and with any layer of under 8.5 Å between them as it is. No layer has free carriers. The defect has the lowest form that a search found near its site, from starts that were built by rule or proposed by learned potentials. It's named as it was built, and its bonds show what it became. Only a few of the added and near atoms have a hole. Most near ones were picked for a bond to an added atom or for the largest change of their potential in our DFT code, so they aren't typical. Each charge has the spin that a search for lower electronic states found in our DFT code, and keeps it with the hole. Of the charges that stayed at the defect, those given are up to three that HSE06 has lowest as the Fermi level crosses the gap of Si, with the one at its top, and the neutral one of a bare O vacancy. None under −4 was tried, and those over +4 only for some impurities and added protons. The defect's own images are removed by that model too, with static permittivities, and its cell is lined up with the clean stack at the far atoms. Each binding energy is calculated as a difference from the same line in a gas, and put on an absolute scale by the measured Si 2p at 107.3 eV in SiH₄ (as given in Ozaki, arXiv:1607.05544, 2016). A shift uses no measured value. The valence edge of Si is its bulk's, at the layer's middle in the clean stack, in each functional's own bands, and a crystal's includes spin–orbit coupling. Its distance from this cell's last filled level is our DFT code's, with r²SCAN's for PBEsol. A measurement from the Fermi level is higher by that level's height over the edge. Against measurements, this study's HSE06 values (r²SCAN's at metals) were off on average by 0.32 eV (28.4%) in 55 shifts of atoms at interfaces or defects (with the right sign in 50 of the 51 of 0.3 eV or more), 0.33 eV (12.1%) in 16 shifts between layers (with the right sign in 16 of the 16 of 0.3 eV or more) and 0.42 eV (42% of a typical shift of 1 eV) in 38 lines counted from another element's or from a metal's Fermi level. Our marks are 25% with nine right signs in ten for each of the first two groups, and 0.5 eV for the third. By those, the first misses. Without GeO₂'s values, whose miss led us to change Ge's PAW file, the first group was 0.29 eV (26.6%) off, and the first misses. 49 more measured values have no calculated one. A measured peak's assignment to a bonding is itself often inferred, and some were measured on another shell, as Ga's and Ge's 3d. Of the shifts in the first two groups, Si's 36 were 0.20 eV (10.8%) off. As a test of the frozen core, HSE06's shifts between gas molecules were set against all-electron ΔSCF in PySCF: Si 2p was, on average over 5 shifts, 0.26 eV (12%) too large. Each value is one atom's, in one small model, and atoms of one bonding differ by a few tenths of an eV in a glass. The core is frozen but for the hole."], "members": [{"member": "a dangling bond on O, backed by one Si, with Cl in place of the O (built at H141 and O140), 4.0 Å into the amorphous SiO₂ from interface 1: Si165, bonded to the added Cl, with bonds to three O and one Cl", "HSE06": 0.38, "r²SCAN": 0.37, "PBEsol": 0.35}, {"member": "a dangling bond on O, backed by one Si, with F in place of the O (built at H141 and O140), 3.9 Å into the amorphous SiO₂ from interface 1: Si165, bonded to the added F, with bonds to three O and one F", "HSE06": 0.66, "r²SCAN": 0.65, "PBEsol": 0.62}], "agreement": {"margin": 0.1, "all methods": {"on_each_member's_sign": {"agree": 2, "disagree": 0}, "on_each_pair's_order": {"agree": 1, "disagree": 0}}, "r²SCAN against HSE06": {"on_each_member's_sign": {"agree": 2, "disagree": 0}, "on_each_pair's_order": {"agree": 1, "disagree": 0}, "mean_difference": -0.01, "mean_absolute_difference_as_percent_of_the_mean_size": 1.9, "mean_absolute_difference_in_changes_between_members_as_percent_of_their_mean_size": 0.0}, "PBEsol against HSE06": {"on_each_member's_sign": {"agree": 2, "disagree": 0}, "on_each_pair's_order": {"agree": 1, "disagree": 0}, "mean_difference": -0.035, "mean_absolute_difference_as_percent_of_the_mean_size": 6.7, "mean_absolute_difference_in_changes_between_members_as_percent_of_their_mean_size": 3.6}}}]}